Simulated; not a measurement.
{"formula": "AgMo(SO4)2", "space_group": "C2/m", "property": "infrared spectrum", "method": {"name": "r²SCAN+U (U = 2.7 eV on Mo), from the harmonic vibrations at Γ and the Born charges, with those charges from Berry phases, and with the electronic permittivity in HSE06", "program": "dft", "known_error": "In our tests of r²SCAN on 200 measured infrared and Raman lines of 41 crystals, half of the frequencies were within 1.6% and nine in ten within 7%, soft ones worst, but no intensity was compared with a measurement; none of those tests was on a magnet."}, "notes": ["In our tests HSE06's electronic permittivity was 5% below the measured one in MnO, and 7 to 25% below PBEsol+U's in four oxides.", "By symmetry, the optical modes are 9Ag + 6Bg, seen in Raman spectra alone; and 7Au + 11Bu, seen in infrared spectra alone.", "Only a few kinds of bond are examined in naming a mode's motion, so it may also stretch others.", "The lines are at their harmonic, transverse frequencies. Stability away from Γ wasn't calculated. Intensities are areas, averaged over directions and for a mole of the formula as it's written. A relative one has the largest as 100, and is null where symmetry forbids the line. Brackets give the direction of the field that is absorbed. Only the main shares of the kinetic energy are given.", "The remaining notes are on the crystal's structure and ground state.", "The gap in r²SCAN+U may be too narrow, but a U on Mo or W can also open a gap in a crystal that is really a metal.", "r²SCAN+U can choose the wrong magnetic order, or give one to a crystal that really has none."], "caution": "The crystal's structure or ground state is in some doubt; see the notes after the results.", "values": {"infrared_active_lines": 18, "strongest_line_cm-1": 978, "its_intensity_km_per_mol": 3219, "total_intensity_km_per_mol": 9216, "highest_polar_longitudinal_frequency_cm-1": 1289, "lines": [{"frequency_cm-1": 39, "symmetry": "Au (∥ b)", "relative_intensity": 0, "raman_active": false, "kinetic_energy": "Ag 69%, O 17%"}, {"frequency_cm-1": 67, "symmetry": "Bg", "relative_intensity": null, "raman_active": true, "kinetic_energy": "O 100%", "motion": "turns SO₄ groups"}, {"frequency_cm-1": 78, "symmetry": "Bu (⊥ b)", "relative_intensity": 0, "raman_active": false, "kinetic_energy": "Ag 69%, Mo 15%"}, {"frequency_cm-1": 100, "symmetry": "Au (∥ b)", "relative_intensity": 0, "raman_active": false, "kinetic_energy": "O 92%", "motion": "turns SO₄ groups"}, {"frequency_cm-1": 105, "symmetry": "Bu (⊥ b)", "relative_intensity": 2, "raman_active": false, "kinetic_energy": "Ag 60%, O 27%"}, {"frequency_cm-1": 114, "symmetry": "Ag", "relative_intensity": null, "raman_active": true, "kinetic_energy": "O 78%, S 22%", "motion": "shifts SO₄ groups"}, {"frequency_cm-1": 173, "symmetry": "Au (∥ b)", "relative_intensity": 1, "raman_active": false, "kinetic_energy": "O 88%", "motion": "turns SO₄ groups"}, {"frequency_cm-1": 182, "symmetry": "Bu (⊥ b)", "relative_intensity": 1, "raman_active": false, "kinetic_energy": "O 60%, Mo 21%, Ag 16%"}, {"frequency_cm-1": 183, "symmetry": "Bg", "relative_intensity": null, "raman_active": true, "kinetic_energy": "O 74%, S 26%", "motion": "shifts SO₄ groups"}, {"frequency_cm-1": 184, "symmetry": "Ag", "relative_intensity": null, "raman_active": true, "kinetic_energy": "O 68%, S 32%", "motion": "shifts SO₄ groups"}, {"frequency_cm-1": 256, "symmetry": "Bg", "relative_intensity": null, "raman_active": true, "kinetic_energy": "O 99%", "motion": "turns SO₄ groups"}, {"frequency_cm-1": 268, "symmetry": "Bu (⊥ b)", "relative_intensity": 7, "raman_active": false, "kinetic_energy": "Mo 59%, O 30%"}, {"frequency_cm-1": 269, "symmetry": "Au (∥ b)", "relative_intensity": 12, "raman_active": false, "kinetic_energy": "O 50%, Mo 47%"}, {"frequency_cm-1": 314, "symmetry": "Ag", "relative_intensity": null, "raman_active": true, "kinetic_energy": "O 85%", "motion": "turns SO₄ groups"}, {"frequency_cm-1": 368, "symmetry": "Bu (⊥ b)", "relative_intensity": 6, "raman_active": false, "kinetic_energy": "O 47%, Mo 45%", "motion": "stretches Mo–O"}, {"frequency_cm-1": 428, "symmetry": "Ag", "relative_intensity": null, "raman_active": true, "kinetic_energy": "O 99%", "motion": "bends SO₄ groups"}, {"frequency_cm-1": 440, "symmetry": "Bu (⊥ b)", "relative_intensity": 2, "raman_active": false, "kinetic_energy": "O 95%", "motion": "bends SO₄ groups"}, {"frequency_cm-1": 477, "symmetry": "Au (∥ b)", "relative_intensity": 3, "raman_active": false, "kinetic_energy": "O 98%", "motion": "bends SO₄ groups"}, {"frequency_cm-1": 483, "symmetry": "Bg", "relative_intensity": null, "raman_active": true, "kinetic_energy": "O 100%", "motion": "bends SO₄ groups"}, {"frequency_cm-1": 577, "symmetry": "Bu (⊥ b)", "relative_intensity": 5, "raman_active": false, "kinetic_energy": "O 75%, S 24%", "motion": "bends SO₄ groups"}, {"frequency_cm-1": 584, "symmetry": "Bg", "relative_intensity": null, "raman_active": true, "kinetic_energy": "O 68%, S 32%", "motion": "bends SO₄ groups"}, {"frequency_cm-1": 584, "symmetry": "Ag", "relative_intensity": null, "raman_active": true, "kinetic_energy": "O 75%, S 25%", "motion": "bends SO₄ groups"}, {"frequency_cm-1": 591, "symmetry": "Au (∥ b)", "relative_intensity": 1, "raman_active": false, "kinetic_energy": "O 66%, S 30%", "motion": "bends SO₄ groups"}, {"frequency_cm-1": 671, "symmetry": "Bu (⊥ b)", "relative_intensity": 8, "raman_active": false, "kinetic_energy": "O 74%, S 23%", "motion": "bends SO₄ groups"}, {"frequency_cm-1": 677, "symmetry": "Ag", "relative_intensity": null, "raman_active": true, "kinetic_energy": "O 79%, S 21%", "motion": "bends SO₄ groups"}, {"frequency_cm-1": 978, "symmetry": "Au (∥ b)", "relative_intensity": 100, "raman_active": false, "kinetic_energy": "O 56%, S 44%", "motion": "stretches S–O antisymmetrically"}, {"frequency_cm-1": 978, "symmetry": "Bu (⊥ b)", "relative_intensity": 23, "raman_active": false, "kinetic_energy": "O 87%", "motion": "stretches S–O"}, {"frequency_cm-1": 1000, "symmetry": "Bg", "relative_intensity": null, "raman_active": true, "kinetic_energy": "O 60%, S 40%", "motion": "stretches S–O antisymmetrically"}, {"frequency_cm-1": 1000, "symmetry": "Ag", "relative_intensity": null, "raman_active": true, "kinetic_energy": "O 92%", "motion": "stretches S–O"}, {"frequency_cm-1": 1048, "symmetry": "Bu (⊥ b)", "relative_intensity": 67, "raman_active": false, "kinetic_energy": "O 69%, S 31%", "motion": "stretches S–O antisymmetrically"}, {"frequency_cm-1": 1082, "symmetry": "Ag", "relative_intensity": null, "raman_active": true, "kinetic_energy": "O 68%, S 32%", "motion": "stretches S–O antisymmetrically"}, {"frequency_cm-1": 1219, "symmetry": "Bu (⊥ b)", "relative_intensity": 46, "raman_active": false, "kinetic_energy": "O 59%, S 41%", "motion": "stretches S–O antisymmetrically"}, {"frequency_cm-1": 1277, "symmetry": "Ag", "relative_intensity": null, "raman_active": true, "kinetic_energy": "O 56%, S 44%", "motion": "stretches S–O antisymmetrically"}]}, "structure": {"cell": {"a": 8.202, "b": 5.314, "c": 7.383, "beta": 90.06}, "sites": [["Ag", "2a", 0, 0, 0], ["Mo", "2c", 0, 0, 0.5], ["S", "4i", 0.3588, 0, 0.7225], ["O", "4i", 0.2504, 0, 0.5619], ["O", "4i", 0.2762, 0, 0.8947], ["O", "8j", 0.0334, 0.2725, 0.2914]], "relaxed_in": "r²SCAN+U (U = 2.7 eV on Mo)", "starting_structure": "a calculated one from the Alexandria database"}, "ground_state": {"method": "r²SCAN+U", "program": "dft", "energy_above_hull_meV_per_atom": 0, "magnetic_order": "ferromagnetic", "kind_of_order_is_decided_in_this_method": false}, "notes_on_the_results": {"notes": ["The Born charges, as means over directions and each element's atoms, are 1.43 for Ag, 3.60 for Mo, 4.14 for S and −1.66 for O. A line's dipole needn't follow from the mean Born charges, since their principal values run from −3.38 to −0.84 for O.", "The remaining notes are on the crystal's structure and ground state.", "The crystal's relaxation began in space group P-3m1 with 12 atoms in the primitive cell, and didn't keep that symmetry.", "The magnetic order is undecided, since an order that lay near or below parallel spins in rougher runs has no final run on this structure."]}, "run_times": {"this_property": ["r²SCAN+U finite-difference Γ-point phonons with their ground state (12 atoms, 63 k-points, spin-polarised): 49 s on 16 vCPUs (AMD EPYC).", "r²SCAN+U single point with Berry-phase polarisation, 23 runs (12 atoms, 75 k-points, spin-polarised): 18 to 57 s each on 4 vCPUs (Intel Xeon), summing to 15 min.", "HSE06 single point (12 atoms, 18 k-points, spin-polarised): 34 s on 16 vCPUs (Intel Xeon).", "HSE06 DFPT permittivity and Born charges with their ground state (12 atoms, 18 k-points, further k-points of its own for the field's response, spin-polarised): 4.5 min on 16 vCPUs (Intel Xeon).", "Together these used 2.6 vCPU-hours."]}}